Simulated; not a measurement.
{"formula": "SiB3", "space_group": "Imma", "property": "surface energy and band edges", "of": {"face": "(0 1 1)", "termination": "2 B, with SiB3 at 0.21 Å beneath it as cut"}, "method": {"name": "r²SCAN on a slab, with HSE06 for the band edges that are marked so", "program": "dft", "known_error": "In our tests on ten faces, ionisation energies were on average 0.4 eV off in HSE06 and 0.8 in r²SCAN, and up to 1.1 and 1.7 too low (MgO), and seven faces' affinities 0.3 and 0.4 eV off on average, and up to 0.9 and 1.2; the surface energy is untested."}, "notes": ["The band edges given are the crystal's own.", "Broken Si–B and B–B bonds may be left dangling, and a face that rebonds can have a far lower energy and other band edges.", "The surface stress is rough: in our test on one face of a metal, it went from 0.8 to 1.9 N/m with the mesh and the thickness.", "The cut breaks 17.1 B–B (1.75 to 1.93 Å) and 3.4 Si–B (1.98 Å) bonds per nm², for the two new faces together.", "The slab is bare and stoichiometric. A learned potential (PET-OMat) chose its cut and starting positions, from which r²SCAN relaxed it, with its middle held. A reconstruction may have been missed.", "The remaining notes are on the crystal's structure and ground state.", "The gap in r²SCAN is typically 20 to 30% too narrow, by our tests."], "caution": "Some of these results are doubtful; see the notes after them.", "structure": {"cell": {"a": 8.364, "b": 12.555, "c": 6.205}, "sites": [["Si", "8h", 0, 0.1546, 0.0025], ["Si", "8i", 0.2315, 0.25, 0.5637], ["B", "8h", 0, 0.0691, 0.7287], ["B", "8h", 0, 0.0744, 0.2764], ["B", "16j", 0.1107, 0.1126, 0.5027], ["B", "16j", 0.1749, 0.0016, 0.3447]], "relaxed_in": "r²SCAN", "starting_structure": "a calculated one from the Materials Project", "slab": {"atoms": 96, "thickness_A": 16.7, "surface_cell": {"a": 8.16, "b": 8.16, "gamma": 118.3}}}, "values": {"surface_energy_J_per_m2": 2.79, "ionisation_energy_eV": 6.25, "electron_affinity_eV": 4.71, "ionisation_energy_hse06_eV": 6.71, "electron_affinity_hse06_eV": 4.53, "work_function_eV": 5.64, "gap_at_face_eV": 0.0, "tensile_surface_stress_averaged_over_directions_N_per_m": 0.0, "outer_atoms_move_out_from_slab_middle_A": {"B": -0.07}}, "ground_state": {"method": "r²SCAN", "program": "dft", "energy_above_hull_meV_per_atom": 0, "magnetic_order": "none"}, "notes_on_the_results": {"notes": ["The face has states of its own at the Fermi level. Moments or a larger reconstruction could open a gap and lower the energy.", "HSE06 was run on a mesh that is coarse for a slab with no gap, so its band edges are less sure.", "The surface stress isn't converged with thickness: a thinner slab gives -0.3 N/m."]}, "run_times": {"this_property": ["The learned potential PET-OMat, first guess at the structure, which DFT may not use (32 atoms): 10 s on 4 vCPUs (Intel Xeon).", "The learned potential PET-OMat, screening and relaxations of candidate slabs, 4 runs: from 3.0 min (at most 128 atoms, 1 face) to 11 min (at most 128 atoms, 12 faces) on 16 vCPUs (AMD EPYC), summing to 24 min.", "r²SCAN single point, 17 runs: from 5 s (32 atoms, 120 k-points) to 6.7 min (192 atoms, 35 k-points, cell with vacuum) on 16 vCPUs, summing to 20 min.", "r²SCAN single point, 3 runs: from 10 s (32 atoms, 4×4×4 k-mesh) to 25 s (64 atoms, 4 k-points, cell with vacuum) on 4 vCPUs (AMD EPYC), summing to 52 s.", "r²SCAN relaxation in a fixed cell, 9 runs (cell with vacuum): from 48 s (64 atoms, 6 k-points, 4 steps) to 3.1 min (96 atoms, 25 k-points, 6 steps) on 16 vCPUs, summing to 16 min.", "r²SCAN single point with band energies, 3 runs (96 atoms, cell with vacuum): from 51 s (20 k-points, bands at 16 k-points) to 1.7 min (16 k-points, bands at 13 k-points) on 16 vCPUs (AMD EPYC), summing to 3.6 min.", "r²SCAN single point with band energies, 2 runs (32 atoms, bands at 1 k-point): 18 s (32 k-points) and 20 s (36 k-points) on 4 vCPUs (Intel Xeon).", "HSE06 single point with band energies (32 atoms, 36 k-points, bands at 2 k-points): 52 s on 16 vCPUs (AMD EPYC).", "HSE06 single point, 4 runs (64 atoms, cell with vacuum): from 3.0 min (4 k-points) to 29 min (9 k-points) on 16 vCPUs, summing to 40 min.", "Together these used 28 vCPU-hours.", "These runs were for 5 cuts of its faces together."]}}